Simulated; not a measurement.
{"formula": "YPdCuSn2", "space_group": "I-4m2", "property": "electric field gradients and quadrupole couplings", "method": {"name": "r²SCAN", "program": "dft", "known_error": "In our tests on 74 crystals, 83 quadrupole couplings of various elements lay typically 10% from the measured ones, and within 25% four times in five, though small ones can be far off."}, "notes": ["The gradients are for atoms at rest. Vzz is the tensor's principal value of largest size. A coupling is the size of eQVzz/h, for the isotope's tabulated quadrupole moment Q (Stone, IAEA, INDC(NDS)-0833, 2021).", "Spin–orbit coupling is left out, which can move the gradients at and beside Sn. In our tests it moved some heavy elements' by next to nothing, and Bi's in Bi₂Se₃ by over half."], "caution": "Some of these results are doubtful; see the notes after them.", "structure": {"cell": {"a": 4.355, "c": 11.174}, "sites": [["Y", "2a", 0, 0, 0], ["Pd", "2c", 0, 0.5, 0.25], ["Cu", "2d", 0, 0.5, 0.75], ["Sn", "4e", 0, 0, 0.3765]], "relaxed_in": "r²SCAN", "starting_structure": "a guess, made by putting other elements into a structure that a learned potential had relaxed, and scaling its cell"}, "values": {"sites": {"Y": {"Vzz_1e21_V_per_m2": 1.39, "asymmetry": 0.0}, "Pd": {"Vzz_1e21_V_per_m2": null}, "Cu": {"Vzz_1e21_V_per_m2": 0.32, "asymmetry": 0.0, "Vzz_axis": "along c", "isotope": "63Cu", "quadrupole_coupling_size_MHz": 1.69, "highest_NQR_line_MHz": 0.845}, "Sn": {"Vzz_1e21_V_per_m2": 8.56, "asymmetry": 0.27}}}, "ground_state": {"method": "r²SCAN", "program": "dft", "energy_above_hull_meV_per_atom": 90, "magnetic_order": "none"}, "notes_on_the_results": {"notes": ["In 10²¹ V/m², Vzz comes out as −0.12 (asymmetry 0.00) at Pd. That isn't given as a value, since it changes much with the k-points.", "At Cu, a coarser mesh of k-points changes the gradient by 12%.", "By Löwdin's projections, Cu's d orbitals hold 9.76 electrons, and dxy + dx²−y² − (dxz + dyz)/2 − dz² is +0.01, with z along the axis of Vzz. These counts move charge from anions to cations, so they compare only between sites with like neighbours, and to about 0.03 electron. A positive imbalance makes Vzz more positive, but uneven p orbitals, which aren't counted, often outweigh it.", "At Y and Sn, a coarser mesh of k-points may change the gradient by up to a quarter, or by 0.04 × 10²¹ V/m² where it is small."]}, "run_times": {"this_property": ["r²SCAN single point with electric field gradients, 2 runs (5 atoms): 19 s (1,728 k-points) and 39 s (4,000 k-points) on 4 vCPUs (AMD EPYC).", "r²SCAN single point (5 atoms, 864 k-points): 17 s on 4 vCPUs (AMD EPYC).", "Together these used 5.0 vCPU-minutes."]}}